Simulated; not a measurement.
{"formula": "PtAsP", "space_group": "P2_13", "property": "Seebeck coefficient against doping and temperature", "of": {"carriers": "electrons"}, "method": {"name": "Boltzmann equation at a constant relaxation time, on HSE06's bands with spin–orbit coupling, as our own script fitted them to its levels and r²SCAN's", "program": "The DFT code and BoltzTraP2 26.3.1", "known_error": "In our tests on 16 doped crystals with gaps under 1 eV in r²SCAN, it missed 66 measured coefficients by 20 μV/K in the median, and nine in ten by under 70."}, "notes": ["BoltzTraP2 interpolated the bands from 301 k-points that symmetry leaves distinct, and misses further points near the edges by about 2 meV.", "Each mass is that of one parabolic band with as many electrons and the same conductivity or Seebeck coefficient.", "While one sign of carrier conducts, the coefficient depends on how the relaxation time changes with energy, and not on its length. The second set of values has scattering in proportion to the density of states, which in doped crystals missed measurements by more, nearly always falling short, and sometimes had the wrong sign.", "Doping only moves the Fermi level in the static crystal's bands, which is crude at 10²¹ per cm³. Phonon drag and polarons are left out, and whether the crystal can be so doped or so heated isn't calculated."], "caution": "Some of these results are doubtful; see the notes after them.", "values": {"net_doping_per_cm3": [1e+18, 1e+19, 1e+20, 1e+21], "seebeck_coefficient_microvolt_per_K": {"300 K": [-394, -207, -78, -58], "600 K": [-524, -332, -177, -106], "900 K": [-612, -443, -266, -149]}, "seebeck_coefficient_with_scattering_by_density_of_states_microvolt_per_K": {"300 K": [-333, -150, -20, 15], "600 K": [-434, -240, -69, 32], "900 K": [-502, -315, -129, 5]}, "conductivity_over_relaxation_time_1e18_per_ohm_m_s": {"300 K": [0.13, 1.3, 10, 44], "600 K": [0.099, 0.96, 7.9, 42], "900 K": [0.068, 0.66, 5.9, 40]}, "undoped_seebeck_coefficient_microvolt_per_K": {"600 K": 124, "900 K": 199}, "undoped_seebeck_coefficient_with_scattering_by_density_of_states_microvolt_per_K": {"600 K": -430, "900 K": -164}, "undoped_conductivity_over_relaxation_time_1e18_per_ohm_m_s": {"600 K": 0.00023, "900 K": 0.017}, "undoped_carriers_of_each_sign_per_cm3": {"600 K": 1100000000000000.0, "900 K": 1e+17}, "fermi_level_above_the_conduction_band_bottom_eV": {"300 K": [-0.05, 0.02, 0.14, 0.3], "600 K": [-0.18, -0.05, 0.09, 0.28], "900 K": [-0.35, -0.17, 0.02, 0.25]}, "conductivity_mass_in_electron_masses": {"300 K": [0.22, 0.22, 0.27, 0.64], "600 K": [0.29, 0.29, 0.36, 0.67], "900 K": [0.42, 0.43, 0.48, 0.71]}, "seebeck_mass_in_electron_masses": {"300 K": [0.46, 0.47, 0.59, 2.0], "600 K": [0.64, 0.65, 0.84, 1.9], "900 K": [1.0, 1.0, 1.2, 2.0]}, "highest_power_factor_over_relaxation_time_1e10_W_per_m_K2_s": {"300 K": 15, "600 K": 48, "900 K": 88}, "doping_at_that_power_factor_per_cm3": {"300 K": 1e+21, "600 K": 1e+21, "900 K": 1e+21}, "seebeck_coefficient_at_that_power_factor_microvolt_per_K": {"300 K": -58, "600 K": -106, "900 K": -149}, "with_a_coefficient_of_at_least_100_microvolt_per_K": {"highest_power_factor_over_relaxation_time_1e10_W_per_m_K2_s": {"300 K": 6.4}, "doping_at_that_power_factor_per_cm3": {"300 K": 4e+19}, "seebeck_coefficient_at_that_power_factor_microvolt_per_K": {"300 K": -120}}, "gap_of_these_bands_eV": 1.1}, "structure": {"cell": {"a": 5.866}, "sites": [["Pt", "4a", 0.2591, 0.2591, 0.2591], ["As", "4a", 0.636, 0.636, 0.636], ["P", "4a", 0.8628, 0.8628, 0.8628]], "relaxed_in": "r²SCAN", "starting_structure": "a calculated one from the Materials Project"}, "ground_state": {"method": "r²SCAN", "program": "dft", "energy_above_hull_meV_per_atom": 17, "magnetic_order": "none"}, "notes_on_the_results": {"notes": ["The bands are r²SCAN's, corrected by a fit to HSE06's own levels at 34 k-points. Near the edges the fit misses a point that is left out of it by about 2 meV, on average.", "The bands have a gap of 1.10 eV, against a gap of 0.80 eV in r²SCAN with spin–orbit coupling.", "Within 0.3 eV of their bottom, the conduction bands have minima at R (one valley, shared by 3 bands), at a point near k = (0.08, 0.08, 0.08) (one valley, in one spin–orbit branch, 0.23 eV higher), at R (one valley, 0.24 eV higher) and at Γ (one valley, 0.26 eV higher). Here k is in the reciprocal axes of the conventional cell. Valleys with a barrier of under 15 meV between them count as one. Where the coupling parts the spins, a valley that is named for a point may lie beside it.", "The undoped crystal's own electrons and holes change the coefficient by 10 μV/K or more up to 10¹⁸ per cm³ at 900 K, and the second set's often at heavier doping and lower temperature too. Those values hang on the gap, and on giving electrons and holes the same relaxation time.", "The undoped values hang on the gap, and the coefficient above all on the assumption that electrons and holes have the same relaxation time. At 600 and 900 K the two sets disagree even in its sign, so the bands alone don't settle it. At 600 K they hold only for a perfect crystal, since a real one's defects can outnumber so few carriers. At 600 K the coefficient can be tens of μV/K off, since the sums count no state over 18 kT from the Fermi level. At 300 K the gap is too wide for the sums to give them.", "The highest power factor is sought among the dopings of 10¹⁷ to 10²¹ per cm³ that give the coefficient the carriers' own sign, and leave the Fermi level within 0.5 eV of the gap. At 300, 600 and 900 K it is still rising at one of those limits. At 300 K its coefficient is under 100 μV/K in size, so the carriers' own conduction of heat would leave a poor thermoelectric.", "The remaining notes are on the crystal's structure and ground state.", "At its size, the gap in r²SCAN is typically 20 to 40% too narrow, by our tests, and can be under half the real one."]}, "run_times": {"this_property": ["r²SCAN+SOC single point with band energies, 10 runs (12 atoms, 5×5×5 k-mesh): from 10 s (bands at 4 k-points) to 32 s (bands at 73 k-points) on 16 vCPUs (AMD EPYC), summing to 3.2 min.", "Gaussian-process model of a hybrid's correction to the bands, 3 runs: 2 s each on 4 vCPUs (Intel Xeon), summing to 6 s.", "HSE06+SOC single point with band energies, 3 runs (12 atoms, 3×3×3 k-mesh, light settings): from 2.1 min (bands at 9 k-points) to 3.3 min (bands at 12 k-points) on 16 vCPUs (AMD EPYC), summing to 7.7 min.", "BoltzTraP2, band interpolation and Boltzmann transport (12 atoms, 18 bands, 301 irreducible k-points): 14 s on 4 vCPUs (Intel Xeon).", "BoltzTraP2, band interpolation and search for valleys (12 atoms, 18 bands, 301 irreducible k-points): 10 s on 4 vCPUs (Intel Xeon).", "Together these used 2.9 vCPU-hours."]}}